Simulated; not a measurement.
{"formula": "La2(CN2)NI", "space_group": "Cmmm", "property": "orbital make-up of the electronic states", "method": {"name": "r²SCAN, with Löwdin's projections of the states", "program": "our DFT code", "known_error": "In our tests on 61 crystals, our DFT code and VASP agreed within 0.05 eV on a centre and 1 point on a share nine times in ten, but another choice of orbitals often changes a share by 10 to 60% of itself, and typically moves a centre by 0.1 eV, or by 0.3 for an early metal's d and 0.7 for a metal's p."}, "notes": ["Our DFT code projects the states on free atoms' orbitals, made orthogonal by Löwdin's method, and our own script averages over energy, so counts and shares are approximate.", "A shell's centre is the mean energy of the middle 80% of its filled states, over all its element's atoms, and its marks are the means around their 10% and 90% points. Its count includes its share of the bonds, so a formally empty shell has one too.", "What a shell has below the lowest energy that is counted, as in the 2s bands of N, O and F, is left out, so its count can be short.", "Energies are from the valence-band top, and states are counted down to −12 eV. A shell may have gaps between its marks, so its centre is a mean and needn't be a level. Weight in a distant band can pull a mark far out, and the centre too.", "The shares of the highest filled and the lowest empty state are means over any states that are degenerate with them. Those within 0.3 eV can differ, since a flatter band nearby can outweigh that state.", "The rest of the states lies in shells that aren't named, such as most elements' outer s, or in no orbital, as between the atoms. Most metals' empty p shells aren't projected on, so their neighbours' counts and shares take in part of that weight.", "The d shell of La is wide enough to take in part of the neighbours' states, so its weight in the filled states can be too high.", "The f shell of La is empty in the free atom, so its count is mixed in from other states, and its weight in the filled states depends much on the projection.", "r²SCAN puts the empty f levels of La too low, so their share of the lowest empty states can be too high.", "These states are calculated without spin–orbit coupling, which would split I 5p.", "The remaining notes are on the crystal's structure and ground state.", "The gap in r²SCAN is typically 20 to 30% too narrow, by our tests."], "structure": {"cell": {"a": 9.835, "b": 13.999, "c": 4.022}, "sites": [["La", "4g", 0.2233, 0, 0], ["La", "4j", 0, 0.3662, 0.5], ["C", "4e", 0.25, 0.25, 0], ["N", "4h", 0.3494, 0, 0.5], ["N", "8p", 0.1756, 0.3209, 0], ["I", "4j", 0, 0.1293, 0.5]], "relaxed_in": "r²SCAN", "starting_structure": "a calculated one, made by putting other elements into a structure from the Materials Project or the Crystallography Open Database and relaxing it with the learned potential PET-OMat"}, "values": {"filled_shells": {"La 5d": {"electrons_per_atom": 1.5, "centre_eV": -2.74, "lower_mark_eV": -8.0, "upper_mark_eV": -1.0}, "La 4f": {"electrons_per_atom": 0.2, "centre_eV": -1.55, "lower_mark_eV": -5.9, "upper_mark_eV": -0.5}, "C 2p": {"electrons_per_atom": 1.9, "centre_eV": -5.5, "lower_mark_eV": -5.7, "upper_mark_eV": -4.9}, "N 2p": {"electrons_per_atom": 3.9, "centre_eV": -2.88, "lower_mark_eV": -6.1, "upper_mark_eV": -0.8}, "I 5p": {"electrons_per_atom": 5.3, "centre_eV": -2.75, "lower_mark_eV": -3.9, "upper_mark_eV": -1.5}}, "shares_within_0.3_eV_of_the_valence_band_top_percent": {"N 2p": 77, "La 4f": 9, "La 5d": 9, "the rest": 4}, "shares_within_0.3_eV_of_the_conduction_band_bottom_percent": {"La 5d": 66, "La 4f": 13, "N 2p": 7, "C 2p": 3, "I 5p": 2, "the rest": 10}, "shares_of_the_highest_filled_state_percent": {"N 2p": 80, "La 4f": 11, "La 5d": 4, "the rest": 5}, "shares_of_the_lowest_empty_state_percent": {"La 5d": 74, "La 4f": 6, "C 2p": 6, "N 2p": 5, "I 5p": 1, "the rest": 8}}, "ground_state": {"method": "r²SCAN", "program": "our DFT code", "energy_above_hull_meV_per_atom": 0, "magnetic_order": "none"}, "run_times": {"this_property": ["Our DFT code, r²SCAN single point with density of states (14 atoms, 54 k-points, 686-point k-mesh for the density of states): 37 s on 16 vCPUs (Intel Xeon)."]}}